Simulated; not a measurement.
{"formula": "Sr3Os2O9", "space_group": "R-3m", "property": "plasma frequency and Fermi velocity", "method": {"name": "r²SCAN", "program": "The DFT code and BoltzTraP2 26.3.1", "known_error": "In our tests on 28 metals, its plasma frequencies missed the measured ones by 13% in the median and were mostly too high, most of all in the magnets Fe and FeSn, at 1.7 and 2.6 times the measured."}, "notes": ["BoltzTraP2 interpolated the bands from 198 irreducible k-points. The sums over the Fermi surface are at 300 K, without spin–orbit coupling. The plasma frequency is Drude's, unscreened. All electrons are taken to have one mean free path λ, which isn't calculated. Correlations that make electrons heavier are left out.", "These are the figures of the magnetic order that is given, and can change much with that order.", "The remaining notes are on the crystal's structure and ground state.", "Without a U, r²SCAN can turn an insulating oxide or halide with moments into a metal.", "The magnetic orders were compared without spin–orbit coupling, which is strong on Os, and can change which is lowest.", "r²SCAN can give a metal moments that are too large, or that the real one lacks, and can choose the wrong order."], "values": {"plasma_frequency_eV": 1.7, "rms_fermi_velocity_1e5_m_per_s": 1.77, "resistivity_times_mean_free_path_1e-16_ohm_m2": 33.9, "lowest_plasma_frequency_eV": 0.41, "highest_plasma_frequency_eV": 2.06, "resistivity_times_mean_free_path_along_best_axis_1e-16_ohm_m2": 23.1, "resistivity_times_mean_free_path_along_worst_axis_1e-16_ohm_m2": 472}, "structure": {"cell": {"a": 5.517, "c": 20.031}, "sites": [["Sr", "3a", 0, 0, 0], ["Sr", "6c", 0, 0, 0.2097], ["Os", "6c", 0, 0, 0.3931], ["O", "9e", 0.5, 0, 0], ["O", "18h", 0.1645, 0.8355, 0.5593]], "relaxed_in": "r²SCAN", "starting_structure": "a calculated one, made by putting other elements into a structure from the Materials Project or the Crystallography Open Database and relaxing it with the learned potential PET-OMat"}, "ground_state": {"method": "r²SCAN", "program": "dft", "energy_above_hull_meV_per_atom": 0, "magnetic_order": "antiferromagnetic"}, "notes_on_the_results": {"notes": ["The plasma frequency is 2.06 eV in the ab plane and 0.41 along c, with a root mean square of 1.70. On their own k-mesh, these sums have 0.44 states per eV and atom at the Fermi level.", "The resistivity times λ is 23.1 × 10⁻¹⁶ Ω m² in the ab plane and 472 along c, with a harmonic mean of 33.9."]}, "run_times": {"this_property": ["r²SCAN single point with band energies, 5 runs (28 atoms, 392 k-points, spin-polarised): from 45 s (bands at 80 k-points) to 2.9 min (bands at 320 k-points) on 16 vCPUs (Intel Xeon), summing to 8.9 min.", "BoltzTraP2, band interpolation and Boltzmann transport, 3 runs (28 atoms, 12 bands): from 3 s (42 irreducible k-points) to 3 s (198 irreducible k-points) on 4 vCPUs (AMD EPYC), summing to 9 s.", "Together these used 2.4 vCPU-hours."]}}